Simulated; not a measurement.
{"formula": "VFeCoIr", "space_group": "Pmmm", "property": "magnetocrystalline anisotropy and orbital moments", "method": {"name": "r²SCAN with spin–orbit coupling, in the projected form, by second variation, summed by tetrahedra", "program": "dft", "known_error": "On 20 ferromagnetic metals in our tests, given their measured structures and orders, it had the measured easy direction for 16 and the anisotropy constant within a factor of two for 10, but another order can reverse its sign. r²SCAN has no unique form for spins that can tilt. On 60 random magnets with small cells, in the DFT code but with smearing, older PAW data and coarser k-meshes, the spin–orbit part in its multicollinear form, which we trust less, differed from the projected form's by a median of 21%, and had the other sign for 6. In the projected form, second variation came within 10% of self-consistent runs for 56 of the 58 of those that had both."}, "notes": ["The anisotropy field is 2K/M, the magnetic hardness is √(K/μ₀M²), and the bound on the energy product is for a coercivity as large as that field.", "With so heavy an element, second variation can be a third off a self-consistent result.", "The anisotropy is for 0 K, and includes the dipolar energy. We haven't tested the orbital moments against measurements.", "The remaining notes are on the crystal's structure and ground state.", "r²SCAN puts the magnetic metals Cr, Fe and Co too low in energy beside many of their compounds, so one that has been made can seem unstable, most of all where that element is among its competing phases.", "r²SCAN can give a metal moments that are too large, or that the real one lacks, and can choose the wrong order."], "values": {"anisotropy_constant_MJ_per_m3": 2.2, "anisotropy_energy_meV_per_magnetic_atom": 0.23, "easy_axis": "b", "hard_axis": "c", "direction_is_clear_of_the_k_point_error": true, "anisotropy_field_T": 8.6, "magnetic_hardness_parameter": 2.59, "bound_on_the_energy_product_kJ_per_m3": 82, "spin_magnetisation_T": 0.64, "orbital_moments_μB": {"spins along b": {"V": -0.022, "Fe": 0.081, "Co": 0.065, "Ir": 0.044}, "spins along a": {"V": -0.018, "Fe": 0.064, "Co": 0.083, "Ir": 0.055}}}, "structure": {"cell": {"a": 3.622, "b": 3.681, "c": 3.749}, "sites": [["V", "1a", 0, 0, 0], ["Fe", "1g", 0, 0.5, 0.5], ["Co", "1d", 0.5, 0, 0.5], ["Ir", "1f", 0.5, 0.5, 0]], "relaxed_in": "r²SCAN", "starting_structure": "a calculated one from the Alexandria database"}, "ground_state": {"method": "r²SCAN", "program": "dft", "energy_above_hull_meV_per_atom": 165, "magnetic_order": "ferrimagnetic"}, "notes_on_the_results": {"notes": ["In the calculated order, spins are parallel out to 2.58 Å, and opposed in all of the Co–V pairs at 2.61 Å and in all of the Fe–V pairs at 2.63 Å. The real crystal's pattern can be another.", "Spin–orbit coupling is added to the collinear state by second variation. In r²SCAN the spin moments within atomic spheres are V −1.42, Fe 2.76, Co 1.54, Ir 0.28 μB. The magnetic atoms are taken to be those of V, Fe and Co.", "The easiest direction is b. Spins along a cost 0.229 meV per magnetic atom more, and along c, the hardest, 0.500. The barrier between the first two is K = 2.20 MJ/m³, to within about 0.14 from the k-points and how they are summed.", "In meV per magnetic atom, the energy along a less that along b is made of +0.216 from spin–orbit coupling in second variation with smearing, +0.024 from removing the smearing and −0.010 from the dipolar fields between the atoms (without a sample's shape). Half the change in each element's spin–orbit energy is V +0.005, Fe +0.181, Co −0.391, Ir +0.405. That splits what two elements cause together equally between them, and would add up to the first part if second order were exact.", "Orbital moments are means over a site's atoms, projected on orthogonalised (Löwdin) atomic orbitals, in second variation, and positive where parallel to the atom's spin.", "The dipolar part is summed over the spin density of the run without spin–orbit coupling. It leaves out each atom's field on itself, taking an atom to be all the points that lie nearest to it. With touching spheres as the atoms, it would be −0.011 meV per magnetic atom, in place of −0.010.", "In its projected form, r²SCAN sees the spin density only along the direction that is being tested, so a tilt of the spins away from that direction has no exchange field.", "The finest k-mesh has 18,522 points. The directions' energies are summed on it by tetrahedra, which have no smearing but converge more slowly with the k-mesh. The density, the spin and orbital moments and the elements' shares have a Gaussian smearing of 0.1 eV. The PAW data and the cutoff, of 627 eV, are the defaults of the DFT code."]}, "run_times": {"this_property": ["r²SCAN single point (4 atoms, 686 k-points, spin-polarised): 18 s on 4 vCPUs (Intel Xeon).", "NumPy and SciPy, dipolar sum over the spin density: 1 s on 4 vCPUs (Intel Xeon).", "r²SCAN single point with force-theorem magnetic anisotropy, continued from the converged state, 2 runs (4 atoms, 686 k-points, spin-polarised): 1.9 min (5,488-point k-mesh for the non-self-consistent bands) and 3.6 min (18,522-point k-mesh for the non-self-consistent bands) on 4 vCPUs (Intel Xeon).", "Together these used 23 vCPU-minutes."]}}